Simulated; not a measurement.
{"formula": "CaPd2", "space_group": "Fd-3m", "property": "surface energy and work function", "of": {"face": "(1 1 1)", "terminations": ["Pd, with Ca at 0.55 Å beneath it as cut", "Ca, with 3 Pd at 1.66 Å beneath it as cut"]}, "method": {"name": "r²SCAN on a slab", "program": "dft", "known_error": "In our r²SCAN tests, work functions were 0.2 eV too low on average and up to 0.7 (37 faces of 16 crystals), and five elements' mean surface energies within 21% of measurement; compounds' are untested."}, "notes": ["The surface stress is rough: in our test on one face of a metal, it went from 0.8 to 1.9 N/m with the mesh and the thickness.", "The cut breaks 35.3 Ca–Pd (3.18 Å), 11.8 Ca–Ca (3.32 Å) and 11.8 Pd–Pd (2.71 Å) bonds per nm², for the two new faces together.", "The slab's two sides differ, so its energy and stress are their means, and any pair of numbers is in the order of the terminations.", "The slab is bare and stoichiometric. A learned potential (PET-OMat) chose its cut and starting positions, from which r²SCAN relaxed it, with its middle held. A reconstruction may have been missed, and no other thickness was tried."], "caution": "The crystal's structure or ground state is in some doubt; see the notes after the results.", "structure": {"origin_choice": 2, "cell": {"a": 7.668}, "sites": [["Ca", "8a", 0.125, 0.125, 0.125], ["Pd", "16d", 0.5, 0.5, 0.5]], "relaxed_in": "r²SCAN", "starting_structure": "a calculated one from the Materials Project", "slab": {"atoms": 24, "thickness_A": 17.7, "surface_cell": {"a": 5.42, "b": 5.42, "gamma": 120.0}}}, "values": {"mean_surface_energy_J_per_m2": 1.27, "work_function_eV": [3.2, 2.15], "mean_tensile_surface_stress_averaged_over_directions_N_per_m": 2.1, "outer_atoms_move_out_from_slab_middle_A": [{"Pd": -0.06}, {"Ca": -0.2}]}, "ground_state": {"method": "r²SCAN", "program": "dft", "energy_above_hull_meV_per_atom": 0, "magnetic_order": "none"}, "notes_on_the_results": {"notes": ["Another cut of this face gives 1.23 J/m².", "The remaining notes are on the crystal's structure and ground state.", "Learned potentials relaxed some other structures of this formula and put them higher, and DFT didn't calculate them, so one may still be lower."]}, "run_times": {"this_property": ["The learned potential PET-OMat, first guess at the structure, which DFT may not use (6 atoms): 8 s on 4 vCPUs (AMD EPYC).", "The learned potential PET-OMat, screening and relaxations of candidate slabs, 3 runs (at most 112 atoms): from 33 s (1 face) to 2.0 min (7 faces) on 16 vCPUs (AMD EPYC), summing to 3.2 min.", "r²SCAN relaxation in a fixed cell, 7 runs (cell with vacuum, 4 steps): from 21 s (24 atoms, 49 k-points) to 75 s (30 atoms, 35 k-points) on 16 vCPUs (AMD EPYC), summing to 5.4 min.", "r²SCAN single point, 10 runs: from 22 s (24 atoms, 100 k-points, cell with vacuum) to 81 s (30 atoms, 80 k-points, cell with vacuum) on 16 vCPUs (AMD EPYC), summing to 8.3 min.", "r²SCAN single point, 3 runs (6 atoms): from 25 s (1,500 k-points) to 46 s (1,920 k-points) on 4 vCPUs (AMD EPYC), summing to 1.9 min.", "Together these used 4.7 vCPU-hours.", "These runs were for 7 cuts of its faces together."]}}